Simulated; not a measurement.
{"formula": "HfZrPt2Sn2", "space_group": "Pm", "property": "orbital make-up of the electronic states", "method": {"name": "r²SCAN, with Löwdin's projections of the states", "program": "our DFT code", "known_error": "In our tests on 61 crystals, our DFT code and VASP agreed within 0.05 eV on a centre and 1 point on a share nine times in ten, but another choice of orbitals often changes a share by 10 to 60% of itself, and typically moves a centre by 0.1 eV, or by 0.3 for an early metal's d and 0.7 for a metal's p."}, "notes": ["Our DFT code projects the states on free atoms' orbitals, made orthogonal by Löwdin's method, and our own script averages over energy, so counts and shares are approximate.", "A shell's centre is the mean energy of the middle 80% of its filled states, over all its element's atoms, and its marks are the means around their 10% and 90% points. Its count includes its share of the bonds, so a formally empty shell has one too.", "Energies are from the valence-band top, and states are counted down to −12 eV, or −17 for Hf 5d, Zr 4d, Sn 5s and Sn 5p. A shell may have gaps between its marks, so its centre is a mean and needn't be a level. Weight in a distant band can pull a mark far out, and the centre too.", "The shares of the highest filled and the lowest empty state are means over any states that are degenerate with them. Those within 0.3 eV can differ, since a flatter band nearby can outweigh that state.", "The rest of the states lies in shells that aren't named, such as most elements' outer s, or in no orbital, as between the atoms. Most metals' empty p shells aren't projected on, so their neighbours' counts and shares take in part of that weight.", "These states are calculated without spin–orbit coupling, which would split Hf 5d, Pt 5d and Sn 5p.", "The remaining notes are on the crystal's structure and ground state.", "In an intermetallic compound, boride, carbide or silicide of a transition metal, the gap in r²SCAN can be too wide as well as too narrow.", "With spin–orbit coupling a gap in r²SCAN is usually too narrow, so it needn't be nearer the real one than the gap without."], "caution": "The crystal's structure or ground state is in some doubt; see the notes after the results.", "values": {"filled_shells": {"Hf 5d": {"electrons_per_atom": 2.9, "centre_eV": -2.43, "lower_mark_eV": -6.1, "upper_mark_eV": -0.4}, "Zr 4d": {"electrons_per_atom": 3.0, "centre_eV": -2.26, "lower_mark_eV": -5.7, "upper_mark_eV": -0.5}, "Pt 5d": {"electrons_per_atom": 8.9, "centre_eV": -3.98, "lower_mark_eV": -5.0, "upper_mark_eV": -2.6}, "Sn 5s": {"electrons_per_atom": 1.4, "centre_eV": -7.73, "lower_mark_eV": -9.2, "upper_mark_eV": -2.8}, "Sn 5p": {"electrons_per_atom": 3.0, "centre_eV": -2.8, "lower_mark_eV": -5.5, "upper_mark_eV": -0.7}}, "shares_within_0.3_eV_of_the_valence_band_top_percent": {"Hf 5d": 40, "Zr 4d": 38, "Sn 5p": 14, "Pt 5d": 2, "the rest": 6}, "shares_within_0.3_eV_of_the_conduction_band_bottom_percent": {"Zr 4d": 31, "Pt 5d": 24, "Sn 5p": 21, "Hf 5d": 21, "the rest": 3}, "shares_of_the_highest_filled_state_percent": {"Hf 5d": 43, "Zr 4d": 43, "Sn 5p": 6, "Pt 5d": 1, "the rest": 7}, "shares_of_the_lowest_empty_state_percent": {"Zr 4d": 28, "Pt 5d": 27, "Sn 5p": 22, "Hf 5d": 21, "the rest": 2}}, "structure": {"cell": {"a": 8.996, "b": 4.498, "c": 13.496, "beta": 109.47}, "sites": [["Hf", "1a", 0, 0, 0], ["Hf", "1a", 0.2499, 0, 0.5004], ["Hf", "1a", 0.4998, 0, 0.0001], ["Hf", "1b", 0.1252, 0.5, 0.7504], ["Zr", "1a", 0.7502, 0, 0.5005], ["Zr", "1b", 0.3748, 0.5, 0.2502], ["Zr", "1b", 0.6251, 0.5, 0.7505], ["Zr", "1b", 0.875, 0.5, 0.2501], ["Pt", "1a", 0.1877, 0, 0.8752], ["Pt", "1a", 0.4363, 0, 0.376], ["Pt", "1a", 0.688, 0, 0.8766], ["Pt", "1a", 0.9393, 0, 0.3758], ["Pt", "1b", 0.0619, 0.5, 0.1236], ["Pt", "1b", 0.3109, 0.5, 0.6249], ["Pt", "1b", 0.5615, 0.5, 0.1238], ["Pt", "1b", 0.8146, 0.5, 0.6264], ["Sn", "1a", 0.1247, 0, 0.2496], ["Sn", "1a", 0.3747, 0, 0.7503], ["Sn", "1a", 0.6248, 0, 0.25], ["Sn", "1a", 0.8758, 0, 0.7511], ["Sn", "1b", 0.0005, 0.5, 0.5005], ["Sn", "1b", 0.2497, 0.5, 0.9995], ["Sn", "1b", 0.4999, 0.5, 0.5009], ["Sn", "1b", 0.7499, 0.5, 0.0002]], "relaxed_in": "r²SCAN", "starting_structure": "a calculated one from the Open Quantum Materials Database"}, "ground_state": {"method": "r²SCAN", "program": "our DFT code", "energy_above_hull_meV_per_atom": 0, "magnetic_order": "none"}, "notes_on_the_results": {"notes": ["The remaining notes are on the crystal's structure and ground state.", "The ground state's band edges weren't searched for again with spin–orbit coupling, so its gap with that may be too wide."]}, "run_times": {"this_property": ["Our DFT code, r²SCAN single point with density of states (24 atoms, 54 k-points, 455-point k-mesh for the density of states): 4.8 min on 16 vCPUs (AMD EPYC)."]}}